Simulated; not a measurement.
{"formula": "LaCuMg2S4", "space_group": "Cmcm", "property": "Seebeck coefficient against doping and temperature", "of": {"carriers": "electrons"}, "method": {"name": "Boltzmann equation at a constant relaxation time, on r²SCAN's bands with spin–orbit coupling", "program": "The DFT code and BoltzTraP2 26.3.1", "known_error": "In our only tests with gaps over 1 eV in r²SCAN, on three oxides and TiCoSb, whose gaps reach 2.2 eV, it fell short of all 14 measured coefficients, typically by a third. Our checks add no k-points between the lines that a note describes, so a value can occasionally be off by several times what they show, above all where many bands cross near an edge, as in a supercell."}, "notes": ["Each mass is that of one parabolic band with as many electrons and the same conductivity or Seebeck coefficient.", "The values without an axis are for grains of all orientations side by side.", "While one sign of carrier conducts, the coefficient depends on how the relaxation time changes with energy, and not on its length. The second set of values has scattering in proportion to the density of states, which in doped crystals missed measurements by more, nearly always falling short, and sometimes had the wrong sign.", "The highest power factor is sought among the dopings of 10¹⁷ to 10²¹ per cm³ that give the coefficient the carriers' own sign, and leave the Fermi level within 0.5 eV of the gap.", "Doping only moves the Fermi level in the static crystal's bands, which is crude at 10²¹ per cm³. Phonon drag and polarons are left out, and whether the crystal can be so doped or so heated isn't calculated.", "The remaining notes are on the crystal's structure and ground state.", "r²SCAN puts Cu's and Ag's filled d levels too high, so such a compound's gap is typically 0.6 to 1.1 eV too narrow, and can close."], "structure": {"cell": {"a": 3.838, "b": 12.507, "c": 12.87}, "sites": [["La", "4c", 0, 0.1185, 0.25], ["Cu", "4c", 0, 0.8494, 0.25], ["Mg", "8f", 0, 0.3734, 0.0553], ["S", "4a", 0, 0, 0], ["S", "4c", 0, 0.4465, 0.25], ["S", "8f", 0, 0.271, 0.6143]], "relaxed_in": "r²SCAN", "starting_structure": "a calculated one from the Alexandria database"}, "values": {"net_doping_per_cm3": [1e+18, 1e+19, 1e+20, 1e+21], "seebeck_coefficient_microvolt_per_K": {"300 K": [-408, -217, -73, -20], "600 K": [-502, -307, -134, -39], "900 K": [-560, -364, -180, -57]}, "seebeck_coefficient_with_scattering_by_density_of_states_microvolt_per_K": {"300 K": [-357, -170, -38, 20], "600 K": [-444, -249, -80, 22], "900 K": [-495, -299, -115, 15]}, "seebeck_coefficient_by_axis_microvolt_per_K": {"a": {"300 K": [-410, -220, -77, -31], "600 K": [-509, -313, -142, -57], "900 K": [-573, -376, -195, -80]}, "b": {"300 K": [-407, -216, -72, -18], "600 K": [-501, -305, -132, -35], "900 K": [-558, -361, -178, -49]}, "c": {"300 K": [-405, -214, null, null], "600 K": [-495, -300, -124, null], "900 K": [-546, -348, -161, null]}}, "conductivity_over_relaxation_time_1e18_per_ohm_m_s": {"300 K": [0.052, 0.51, 4.5, 25], "600 K": [0.047, 0.47, 4.2, 24], "900 K": [0.042, 0.41, 3.8, 22]}, "conductivity_over_relaxation_time_by_axis_1e18_per_ohm_m_s": {"a": {"300 K": [0.054, 0.54, 5.0, 35], "600 K": [0.051, 0.5, 4.8, 34], "900 K": [0.047, 0.47, 4.4, 33]}, "b": {"300 K": [0.059, 0.58, 5.1, 27], "600 K": [0.053, 0.53, 4.8, 25], "900 K": [0.047, 0.46, 4.2, 23]}, "c": {"300 K": [0.043, 0.42, 3.5, null], "600 K": [0.037, 0.37, 3.2, null], "900 K": [0.032, 0.31, 2.8, null]}}, "undoped_seebeck_coefficient_microvolt_per_K": {"900 K": -397}, "undoped_seebeck_coefficient_with_scattering_by_density_of_states_microvolt_per_K": {"900 K": -758}, "undoped_seebeck_coefficient_by_axis_microvolt_per_K": {"a": {"900 K": -352}, "b": {"900 K": -486}, "c": {"900 K": null}}, "undoped_conductivity_over_relaxation_time_1e18_per_ohm_m_s": {"900 K": 0.00059}, "undoped_conductivity_over_relaxation_time_by_axis_1e18_per_ohm_m_s": {"a": {"900 K": 0.00069}, "b": {"900 K": 0.00063}, "c": {"900 K": 0.00046}}, "undoped_carriers_of_each_sign_per_cm3": {"900 K": 1e+16}, "fermi_level_above_the_conduction_band_bottom_eV": {"300 K": [-0.06, 0.01, 0.14, 0.47], "600 K": [-0.17, -0.05, 0.12, 0.45], "900 K": [-0.32, -0.13, 0.08, 0.43]}, "conductivity_mass_in_electron_masses": {"300 K": [0.54, 0.55, 0.62, 1.1], "600 K": [0.6, 0.6, 0.66, 1.2], "900 K": [0.67, 0.68, 0.74, 1.3]}, "seebeck_mass_in_electron_masses": {"300 K": [0.51, 0.52, 0.54, 0.65], "600 K": [0.53, 0.54, 0.56, 0.65], "900 K": [0.56, 0.56, 0.58, 0.65]}, "highest_power_factor_over_relaxation_time_1e10_W_per_m_K2_s": {"300 K": 2.8, "600 K": 7.6, "900 K": 13}, "doping_at_that_power_factor_per_cm3": {"300 K": 3e+19, "600 K": 9e+19, "900 K": 2e+20}, "seebeck_coefficient_at_that_power_factor_microvolt_per_K": {"300 K": -134, "600 K": -138, "900 K": -149}, "gap_of_these_bands_eV": 1.47}, "ground_state": {"method": "r²SCAN", "program": "dft", "energy_above_hull_meV_per_atom": 48, "magnetic_order": "none"}, "notes_on_the_results": {"notes": ["The bands have a gap of 1.47 eV, against a gap of 1.47 eV without spin–orbit coupling. r²SCAN puts empty f bands too low and filled ones too high, so these results would be unreliable if the narrow f bands of La lay near a band edge, which this calculation doesn't tell.", "The sums count the calculated bands' states within 1.2 eV of the band edges, with BoltzTraP2's limit on the Fermi function's argument (fd._FD_XMAX) set to 60. For the second set, our script finds the mean squared velocity at each energy in bins of 0.005 meV, on up to eight randomly shifted k-meshes.", "BoltzTraP2 interpolated the bands from 259 k-points that symmetry leaves distinct, and misses further points near the edges by about 2 meV. The crystal's lattice planes lie up to 12.9 Å apart, so each k-point near a band edge was put on a line of 12 across the zone, at right angles to those planes. As a check, the sums were repeated with lines of half as many, and with a Fourier series that is smoother from one line to the next, each time with other random shifts. That changes the given tables of Seebeck coefficients and conductivities by 3% or less, with a coefficient's size taken as at least 86 μV/K and at most 500. Any that it changes by over 5%, or doesn't give, is null, as is an axis's coefficient wherever its conductivity is. So is any mass or power factor that rests on one, or itself changes by over 10%, or whose best doping isn't settled.", "The undoped values hang on the gap, and the coefficient above all on the assumption that electrons and holes have the same relaxation time. At 900 K they hold only for a perfect crystal, since a real one's defects can outnumber so few carriers. At 300 and 600 K so few carriers cross the gap that they aren't given."]}, "run_times": {"this_property": ["r²SCAN+SOC single point with band energies, 3 runs (16 atoms, 40 k-points): from 12 s (bands at 10 k-points) to 64 s (bands at 81 k-points) on 16 vCPUs (Intel Xeon), summing to 1.8 min.", "r²SCAN+SOC single point with band energies (16 atoms, 40 k-points, bands at 174 k-points): 3.5 min on 16 vCPUs (Intel Xeon).", "BoltzTraP2, band interpolation and Boltzmann transport, 3 runs (16 atoms, 10 bands): from 10 s (259 irreducible k-points) to 17 s (166 irreducible k-points) on 4 vCPUs (AMD EPYC), summing to 42 s.", "Together these used 87 vCPU-minutes."]}}